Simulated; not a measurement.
{"formula": "MgPd2PtO6", "space_group": "Cmmm", "property": "band gap under pressure", "method": {"name": "r²SCAN, from cells of slightly less and more volume with the shape and atoms relaxed, at 0 K", "program": "dft", "known_error": "In our tests of r²SCAN on nine mostly stiff crystals without moments, the gap's dE/d ln V was on average 1.0 eV from the measured one and its dE/dP 7 meV per GPa, though a soft crystal's error per GPa can be many times that."}, "caution": "Some of these results are doubtful; see the notes after them.", "values": {"gap_slope_with_pressure_meV_per_GPa": null, "gap_slope_with_log_volume_eV": null, "least_direct_gap_slope_with_log_volume_eV": null, "hydrostatic_bulk_modulus_GPa": 194}, "structure": {"cell": {"a": 7.094, "b": 9.887, "c": 3.153}, "sites": [["Mg", "2a", 0, 0, 0], ["Pd", "4f", 0.25, 0.25, 0.5], ["Pt", "2b", 0.5, 0, 0], ["O", "4j", 0, 0.149, 0.5], ["O", "8p", 0.2101, 0.3737, 0]], "relaxed_in": "r²SCAN", "starting_structure": "a calculated one from the Open Quantum Materials Database"}, "ground_state": {"method": "r²SCAN", "program": "dft", "energy_above_hull_meV_per_atom": 39, "band_gap_eV": 0.05, "band_gap_with_spin_orbit_eV": 0.0, "magnetic_order": "none"}, "notes_on_the_results": {"notes": ["With 1% less and more volume (steps of 0.01 in ln V), and the shape and atoms relaxed, the pressure changes by +1.99 and −1.90 GPa, which is a bulk modulus of 194 GPa. Each 1% of volume changes a by 0.30%, b by 0.29% and c by 0.41%.", "The r²SCAN gap falls under 0.05 eV, which counts as none, when stretched, so no slope is given. From the squeezed cell to the stretched one, the conduction bands begin 0.058, 0.051 and 0.046 eV above the top of the valence bands.", "Spin–orbit coupling closes the gap in r²SCAN, so these values, which leave it out, may be far off.", "The remaining notes are on the crystal's structure and ground state.", "In r²SCAN, a gap as narrow as this crystal's is often half the real one, or less.", "Spin–orbit coupling takes the ground state's density of states at the Fermi level from 0.00 to 0.06 per eV per atom."]}, "run_times": {"this_property": ["r²SCAN relaxation in a fixed cell, 6 runs (10 atoms, 784 k-points): from 7 s (1 step) to 22 s (4 steps) on 16 vCPUs (AMD EPYC), summing to 75 s.", "r²SCAN single point with band energies, 3 runs (10 atoms): from 9 s (432 k-points, bands at 337 k-points) to 11 s (384 k-points, bands at 324 k-points) on 16 vCPUs (AMD EPYC), summing to 30 s.", "Together these used 28 vCPU-minutes."]}}